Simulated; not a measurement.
{"formula": "Sr3Pd2Au3", "space_group": "Cmcm", "property": "Bader charges", "method": {"name": "r²SCAN, with Bader's analysis of the density", "program": "our DFT code", "known_error": "In our tests on over 100 crystals, our DFT code's and VASP's mean charges of an element differed by 0.01 e in the median, and by about 0.3 e at most, in perchlorates, where our DFT code's match a calculation with all the electrons."}, "notes": ["Sites are numbered by element in the order of the structure's list, and are given only where an element's atoms differ by 0.05 e or more.", "A Bader charge is not an oxidation state: in a salt it's usually smaller, and in an alloy it also counts how the atoms share the space.", "Our own script averages the atoms' charges, and gives any maximum of the density on a bond between two like atoms of a non-metal or metalloid to those atoms.", "Electrons between the atoms, as in an electride, count as an atom's unless the density has a maximum there.", "The values leave out spin–orbit coupling."], "structure": {"cell": {"a": 4.492, "b": 11.298, "c": 16.335}, "sites": [["Sr", "4c", 0, 0.1084, 0.25], ["Sr", "8f", 0, 0.3814, 0.0902], ["Pd", "8f", 0, 0.3178, 0.618], ["Au", "4c", 0, 0.8269, 0.25], ["Au", "8f", 0, 0.0926, 0.0535]], "relaxed_in": "r²SCAN", "starting_structure": "a calculated one from the Alexandria database"}, "values": {"mean_charges_e": {"Sr": 1.42, "Pd": -0.73, "Au": -0.93}, "charges_of_unlike_sites_e": {"Au1": -1.12, "Au2": -0.84}, "mean_basin_volumes_Å3": {"Sr": 19.7, "Pd": 26.8, "Au": 31.6}}, "ground_state": {"method": "r²SCAN", "program": "our DFT code", "energy_above_hull_meV_per_atom": 26, "magnetic_order": "none"}, "run_times": {"this_property": ["Our DFT code, r²SCAN single point with Bader charges (16 atoms, 288 k-points): 27 s on 16 vCPUs (Intel Xeon)."]}}